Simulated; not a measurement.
{"formula": "Ir2Ge3", "space_group": "R-3c", "property": "Mössbauer parameters", "of": {"nucleus": "193Ir"}, "method": {"name": "r²SCAN", "program": "dft", "known_error": "These runs use's own PAW data, which differ from the ground state's."}, "notes": ["Spin–orbit coupling is left out, which can move the gradients at and beside Ir. In our tests it moved some heavy elements' by next to nothing, and Bi's in Bi₂Se₃ by over half."], "values": {"sites": {"Ir": {"isomer_shift_mm_per_s": 0.57, "quadrupole_splitting_mm_per_s": -3.72, "Vzz_1e21_V_per_m2": -24.1, "asymmetry": 0, "Vzz_axis": "along c"}}}, "structure": {"cell": {"a": 6.153, "c": 16.484}, "sites": [["Ir", "12c", 0, 0, 0.1656], ["Ge", "18e", 0.3486, 0, 0.25]], "relaxed_in": "r²SCAN", "starting_structure": "a calculated one from the Alexandria database"}, "ground_state": {"method": "r²SCAN", "program": "dft", "energy_above_hull_meV_per_atom": 79, "magnetic_order": "none"}, "notes_on_the_results": {"notes": ["The parameters are for atoms at rest. Velocities are for the γ ray of 73 keV. The splitting has the sign of eQVzz, for the ground level's tabulated quadrupole moment Q of +751 mb (Stone, IAEA, INDC(NDS)-0833, 2021).", "By Löwdin's projections in the DFT code, Ir's d orbitals hold 8.04 electrons, and dxy + dx²−y² − (dxz + dyz)/2 − dz² is +0.04, with z along the axis of Vzz. These counts move charge from anions to cations, so they compare only between sites with like neighbours, and to about 0.03 electron. A positive imbalance makes Vzz more positive, but uneven p orbitals, which aren't counted, often outweigh it.", "The isomer shift is against Ir metal, from the density at the nucleus by a straight line that is fitted to the measured shifts of 7 sites. So few sites make the known error itself unsure, and five of them are complex ions, which we calculated in salts of our own choice."]}, "run_times": {"this_property": ["r²SCAN single point with electric field gradients (10 atoms, 2,646 k-points): 2.8 min on 4 vCPUs (Intel Xeon).", "r²SCAN single point with electric field gradients on a coarser k-mesh as a check (10 atoms, 11×11×11 k-mesh): 1.8 min on 4 vCPUs (Intel Xeon).", "r²SCAN single point (10 atoms, 8×8×8 k-mesh): 17 s on 4 vCPUs (AMD EPYC).", "Together these used 20 vCPU-minutes."]}}